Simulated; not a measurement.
{"formula": "Ra2CdNpO6", "space_group": "Fm-3m", "property": "magnetic ground state among collinear orders", "method": {"name": "r²SCAN+U (U = 1 eV on Np)", "program": "dft", "known_error": "Our tests don't give its error for the magnetic order of a compound of Np or Pu, and it can choose the wrong order, or give one to a crystal that really has none."}, "notes": ["The moments are spins alone, and a site's is that within a sphere whose radius is about 0.4 of its atom's shortest bond.", "The values with spin–orbit coupling rest on a further run, with no atom moved and the spins started along c. All the others leave it out. A small change in an actinide's spin doesn't show that the coupling matters little.", "Nearly all the compounds of Ra from which the hull is built are copies of like elements' compounds, so a missing competing phase is likelier than usual.", "The moments on neptunium are the spins alone, without the orbital moment, which opposes the spin and is usually as large or larger. The real moments on neptunium, and their order, may be quite different, or they may vanish.", "With spin–orbit coupling a gap in r²SCAN+U is usually too narrow, so it needn't be nearer the real one than the gap without."], "caution": "Some of these results are doubtful; see the notes after them.", "structure": {"cell": {"a": 8.697}, "sites": [["Ra", "8c", 0.25, 0.25, 0.25], ["Cd", "4a", 0, 0, 0], ["Np", "4b", 0.5, 0.5, 0.5], ["O", "24e", 0.2626, 0, 0]], "relaxed_in": "r²SCAN+U (U = 1 eV on Np)", "starting_structure": "a guess, made by putting other elements into another crystal's structure, with its cell estimated from like compounds, by learned potentials and a fit to DFT's volumes"}, "values": {"magnetic_order": "antiferromagnetic", "kind_of_order_is_decided_in_this_method": true, "net_moment_μB_per_formula_unit": 0.0, "site_moments_μB": {"Np": [1.06, -1.06], "O": [0.04, -0.04]}, "with_spin_orbit": {"sizes_of_spin_moments_μB": {"Np": 0.98}}, "without_it_on_the_same_k_points": {"sizes_of_spin_moments_μB": {"Np": 1.06}}, "list_of_orders": [{"order": "the ground state's order (spins opposed in 2/3 of the Np–Np pairs at 6.15 Å)", "energy_meV_per_magnetic_atom": -3.9}, {"order": "spins opposed in half of the Np–Np pairs at 6.15 Å", "energy_meV_per_magnetic_atom": -2.9}, {"order": "parallel spins", "energy_meV_per_magnetic_atom": 0}, {"order": "no moments", "energy_meV_per_magnetic_atom": 906}]}, "ground_state": {"method": "r²SCAN+U", "program": "dft", "energy_above_hull_meV_per_atom": 0}, "notes_on_the_results": {"notes": ["By their coarse meshes of k-points, the list's energies can be several meV off.", "Spins are opposed in 2/3 of the Np–Np pairs at 6.15 Å and in none at 8.70 Å. The spins form alternating (100) layers, 4.3 Å apart. With its spins parallel, the net moment is 1.00 μB per formula unit, which counts the spin outside the spheres too.", "This is the lowest state found from four collinear starts. The list's distances and energies, per Np, are from rougher runs with fewer k-points, on the structure relaxed from parallel spins. With the full k-points, and relaxed only where that promised a gain, this state lies 3.9 meV per Np below parallel spins. Relaxing this order promised next to no gain, so its structure is the one to which the parallel start relaxed. In the list, the state at +906 is a metal.", "The electrons with a U may settle in several states, and this is the lowest that a search found in this cell."]}}